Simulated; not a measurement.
{"formula": "C9H8ClCoN3O3", "space_group": "Cc", "property": "orbital make-up of the electronic states", "method": {"name": "r²SCAN+rVV10, with Löwdin's projections of the states", "program": "our DFT code", "known_error": "In our tests on 61 crystals, our DFT code and VASP agreed within 0.05 eV on a centre and 1 point on a share nine times in ten, but another choice of orbitals often changes a share by 10 to 60% of itself, and typically moves a centre by 0.1 eV, or by 0.3 for an early metal's d and 0.7 for a metal's p."}, "notes": ["Our DFT code projects the states on free atoms' orbitals, made orthogonal by Löwdin's method, and our own script averages over energy, so counts and shares are approximate.", "A shell's centre is the mean energy of the middle 80% of its filled states, over all its element's atoms, and its marks are the means around their 10% and 90% points. Its count includes its share of the bonds, so a formally empty shell has one too.", "Energies are from the valence-band top, and states are counted down to −12 eV. A shell may have gaps between its marks, so its centre is a mean and needn't be a level. Weight in a distant band can pull a mark far out, and the centre too.", "The shares of the highest filled and the lowest empty state are means over any states that are degenerate with them. Those within 0.3 eV can differ, since a flatter band nearby can outweigh that state.", "The rest of the states lies in shells that aren't named, such as most elements' outer s, or in no orbital, as between the atoms. Most metals' empty p shells aren't projected on, so their neighbours' counts and shares take in part of that weight.", "The remaining notes are on the crystal's structure and ground state.", "Without a U, the gap in r²SCAN+rVV10 of a compound with moments on an open d shell can be several times too narrow.", "r²SCAN+rVV10 can choose the wrong magnetic order, or give one to a crystal that really has none."], "caution": "Some of these results are doubtful; see the notes after them.", "structure": {"cell": {"a": 8.592, "b": 19.261, "c": 6.638, "beta": 97.97}, "sites": [["Co", "4a", -0.0015, 0.2045, 0.0092], ["C", "4a", 0.0356, 0.4174, 0.1281], ["C", "4a", 0.0395, 0.0456, 0.9875], ["C", "4a", 0.0685, 0.3466, 0.1296], ["C", "4a", 0.1201, 0.0169, 0.4918], ["C", "4a", 0.205, 0.3065, 0.2238], ["C", "4a", 0.268, 0.1088, 0.0041], ["C", "4a", 0.2839, 0.0155, 0.5094], ["C", "4a", 0.3577, 0.0493, 0.0157], ["C", "4a", 0.3815, 0.0772, 0.5337], ["O", "4a", 0.0946, 0.2294, 0.739], ["O", "4a", 0.2002, 0.2417, 0.1903], ["O", "4a", 0.3113, 0.3387, 0.3346], ["N", "4a", 0.111, 0.1075, 0.9944], ["N", "4a", 0.3331, 0.1428, 0.4825], ["N", "4a", 0.4456, 0.1893, 0.5376], ["H", "4a", 0.0551, 0.0653, 0.4863], ["H", "4a", 0.0342, 0.2218, 0.6052], ["H", "4a", 0.1111, 0.4584, 0.1946], ["H", "4a", 0.1731, 0.2656, 0.7331], ["H", "4a", 0.232, 0.1598, 0.3988], ["H", "4a", 0.3218, 0.1597, 0.0062], ["H", "4a", 0.4127, 0.4528, 0.4798], ["H", "4a", 0.4841, 0.0536, 0.0279], ["Cl", "4a", 0.3958, 0.3261, 0.8208]], "relaxed_in": "r²SCAN+rVV10", "starting_structure": "a measured one from the Crystallography Open Database"}, "values": {"filled_shells": {"Co 3d": {"electrons_per_atom": 7.2, "centre_eV": -1.92, "lower_mark_eV": -4.8, "upper_mark_eV": -0.1}, "C 2p": {"electrons_per_atom": 2.4, "centre_eV": -5.86, "lower_mark_eV": -9.2, "upper_mark_eV": -2.3}, "O 2p": {"electrons_per_atom": 4.8, "centre_eV": -4.96, "lower_mark_eV": -9.0, "upper_mark_eV": -2.3}, "N 2p": {"electrons_per_atom": 3.2, "centre_eV": -5.83, "lower_mark_eV": -10.0, "upper_mark_eV": -2.2}, "H 1s": {"electrons_per_atom": 0.5, "centre_eV": -7.35, "lower_mark_eV": -10.1, "upper_mark_eV": -4.5}, "Cl 3p": {"electrons_per_atom": 5.7, "centre_eV": -2.51, "lower_mark_eV": -3.7, "upper_mark_eV": -1.5}}, "shares_within_0.3_eV_of_the_valence_band_top_percent": {"Co 3d": 88, "O 2p": 3, "C 2p": 3, "Cl 3p": 3, "N 2p": 1, "the rest": 1}, "shares_within_0.3_eV_of_the_conduction_band_bottom_percent": {"Co 3d": 60, "C 2p": 23, "N 2p": 12, "O 2p": 1, "Cl 3p": 1, "the rest": 2}, "shares_of_the_highest_filled_state_percent": {"Co 3d": 86, "O 2p": 5, "C 2p": 4, "Cl 3p": 3, "N 2p": 1, "the rest": 1}, "shares_of_the_lowest_empty_state_percent": {"Co 3d": 70, "C 2p": 17, "N 2p": 8, "O 2p": 1, "Cl 3p": 1, "the rest": 2}, "other_spins_edge_below_the_valence_band_top_eV": 0.45, "other_spins_edge_above_the_conduction_band_bottom_eV": 0.26, "top_and_bottom_have_opposite_spins": false}, "ground_state": {"method": "r²SCAN+rVV10", "program": "our DFT code", "energy_above_hull_meV_per_atom": 202, "magnetic_order": "ferromagnetic", "kind_of_order_is_decided_in_this_method": false}, "notes_on_the_results": {"notes": ["What a shell has below the lowest energy that is counted, as in the 2s bands of N, O and F, is left out, so its count can be short. That limit may run through a band here, so the marks and centres of N 2p and H 1s may depend on it.", "The remaining notes are on the crystal's structure and ground state.", "The magnetic order is undecided, since the lowest states are too close to rank with confidence.", "The gap depends on the order: in r²SCAN+rVV10 and on the same k-points, another state, with opposed spins and no net moment, has a gap that is 0.07 eV wider."]}, "run_times": {"this_property": ["Our DFT code, r²SCAN+rVV10 single point with density of states (50 atoms, 4×4×4 k-mesh, 441-point k-mesh for the density of states, spin-polarised): 9.9 min on 16 vCPUs (AMD EPYC)."]}}